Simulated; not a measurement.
{"formula": "C20H31N8O11V3Zn2", "space_group": "P1", "property": "effective masses", "method": {"name": "r²SCAN+rVV10 without spin–orbit coupling or phonons, as the bare bands' conductivity masses, averaged over each edge's carriers at 300 K", "program": "The DFT code and BoltzTraP2 26.3.1"}, "notes": ["A carrier's mass is the harmonic mean over directions.", "The distance to the next band is the least at one k-point, among the states within 0.1 eV of the edge.", "A density-of-states mass gives the effective density of states at 300 K, and can lie under the conductivity mass where a band isn't parabolic.", "Values are capped at 50 mₑ. A heavier mass is only rough, and the interpolation's noise can make it far too light.", "Coordinates of k are in the reciprocal axes of the conventional cell.", "The remaining notes are on the crystal's structure and ground state.", "The gap in r²SCAN+rVV10 is typically 20 to 30% too narrow, by our tests."], "caution": "Some of these results are doubtful; see the notes after them.", "structure": {"cell": {"a": 8.271, "b": 9.644, "c": 9.69, "alpha": 67.17, "beta": 83.82, "gamma": 83.66}, "sites": [["Zn", "1a", 0.0072, 0.0034, -0.0042], ["Zn", "1a", 0.2169, 0.2084, 0.6722], ["V", "1a", 0.1379, 0.9358, 0.5697], ["V", "1a", 0.4255, 0.1043, 0.3488], ["V", "1a", 0.847, 0.1006, 0.3066], ["C", "1a", 0.0145, 0.4091, 0.4161], ["C", "1a", 0.0389, 0.5091, 0.5777], ["C", "1a", 0.1986, 0.6959, 0.0519], ["C", "1a", 0.2305, 0.8005, 0.2083], ["C", "1a", 0.2863, 0.5927, 0.1642], ["C", "1a", 0.3928, 0.5967, 0.3985], ["C", "1a", 0.455, 0.3088, 0.8088], ["C", "1a", 0.5444, 0.9228, 0.9279], ["C", "1a", 0.5514, 0.6402, 0.8043], ["C", "1a", 0.5871, 0.2397, 0.6374], ["C", "1a", 0.5693, 0.636, 0.3711], ["C", "1a", 0.5773, 0.8078, 0.7316], ["C", "1a", 0.6507, 0.9695, 0.9965], ["C", "1a", 0.6824, 0.373, 0.9178], ["C", "1a", 0.6656, 0.5755, 0.261], ["C", "1a", 0.6996, 0.2797, 0.7058], ["C", "1a", 0.7081, 0.5409, 0.8509], ["C", "1a", 0.7952, 0.8794, 0.8455], ["C", "1a", 0.8428, 0.6124, 0.2327], ["C", "1a", 0.9482, 0.6116, 0.4681], ["O", "1a", 0.0874, 0.1892, 0.8651], ["O", "1a", 0.1372, 0.3624, 0.0274], ["O", "1a", 0.0935, 0.7636, 0.6612], ["O", "1a", 0.1748, 0.0057, 0.6972], ["O", "1a", 0.3159, 0.9366, 0.4468], ["O", "1a", 0.3532, 0.2261, 0.4239], ["O", "1a", 0.3887, 0.1729, 0.1709], ["O", "1a", 0.641, 0.0595, 0.3718], ["O", "1a", 0.8574, 0.2817, 0.2157], ["O", "1a", 0.9173, 0.0127, 0.1919], ["O", "1a", 0.9699, 0.0422, 0.4632], ["N", "1a", 0.0801, 0.3838, 0.5432], ["N", "1a", 0.164, 0.8251, 0.0814], ["N", "1a", 0.3053, 0.6612, 0.2617], ["N", "1a", 0.4342, 0.2584, 0.7029], ["N", "1a", 0.6136, 0.3229, 0.8139], ["N", "1a", 0.638, 0.8665, 0.8327], ["N", "1a", 0.8073, 0.9423, 0.9435], ["N", "1a", 0.9329, 0.5459, 0.3674], ["H", "1a", 0.0229, 0.3334, 0.3576], ["H", "1a", 0.0354, 0.3426, 0.0907], ["H", "1a", 0.0788, 0.5188, 0.6755], ["H", "1a", 0.1066, 0.2533, 0.918], ["H", "1a", 0.1581, 0.6854, 0.9544], ["H", "1a", 0.2207, 0.2938, 0.0907], ["H", "1a", 0.2263, 0.8787, 0.2639], ["H", "1a", 0.3316, 0.4773, 0.1868], ["H", "1a", 0.3272, 0.6389, 0.4799], ["H", "1a", 0.3601, 0.3335, 0.8831], ["H", "1a", 0.3858, 0.4749, 0.4402], ["H", "1a", 0.4131, 0.928, 0.9345], ["H", "1a", 0.4622, 0.6196, 0.9008], ["H", "1a", 0.463, 0.8731, 0.6941], ["H", "1a", 0.4953, 0.6124, 0.7218], ["H", "1a", 0.5746, 0.7586, 0.3317], ["H", "1a", 0.6045, 0.1982, 0.5481], ["H", "1a", 0.599, 0.3442, 0.0185], ["H", "1a", 0.612, 0.6255, 0.1522], ["H", "1a", 0.625, 1.0224, 0.077], ["H", "1a", 0.6227, 0.5863, 0.4801], ["H", "1a", 0.6595, 0.4532, 0.3001], ["H", "1a", 0.6647, 0.8318, 0.6339], ["H", "1a", 0.7623, 0.5655, 0.9363], ["H", "1a", 0.7981, 0.3069, 0.9482], ["H", "1a", 0.7979, 0.5648, 0.7547], ["H", "1a", 0.8308, 0.2771, 0.6922], ["H", "1a", 0.8516, 0.7339, 0.1917], ["H", "1a", 0.8951, 0.8407, 0.7847], ["H", "1a", 0.9054, 0.5712, 0.1497], ["H", "1a", 0.8978, 0.7247, 0.4499]], "relaxed_in": "r²SCAN+rVV10", "starting_structure": "a measured one from the Crystallography Open Database"}, "values": {"electron_mass_mₑ": 6.1, "electron_masses_by_direction_mₑ": {"along a": 2.0, "at 8° from [011]": "over 50", "along [01−1]": "over 50"}, "electron_density_of_states_mass_mₑ": 8.8, "effective_density_of_conduction_states_at_300_K_per_cm3": 6.6e+20, "conduction_bottom_at": "zone-boundary point k = (0.5, 0.5, 0.5)", "distance_to_the_next_conduction_band_eV": 0.36, "hole_mass_mₑ": 12, "hole_masses_by_direction_mₑ": {"at 10° from [10−1]": 4.7, "along [101]": 23, "normal to the ac plane": "over 50"}, "hole_density_of_states_mass_mₑ": 9.2, "effective_density_of_valence_states_at_300_K_per_cm3": 7e+20, "valence_top_at": "zone-boundary point k = (0, 0.5, 0)", "distance_to_the_next_valence_band_eV": 0.17}, "ground_state": {"method": "r²SCAN+rVV10", "program": "dft", "energy_above_hull_meV_per_atom": 135, "magnetic_order": "none"}, "notes_on_the_results": {"notes": ["Electrons, whose edge lies at the zone-boundary point k = (0.5, 0.5, 0.5): 2.04 mₑ along a, 750 at 8° from [011] and 1600 along [01−1], with a harmonic mean of 6.10. Their density-of-states mass, with all bands and valleys, is 8.83 mₑ. At the edge's own wavevector, the next band lies 0.55 eV higher. Among the states within 0.1 eV of the edge, that vertical distance falls to about 0.36 eV.", "Holes, whose edge lies at the zone-boundary point k = (0, 0.5, 0): 4.70 mₑ at 10° from [10−1], 22.8 along [101] and 390 normal to the ac plane, with a harmonic mean of 11.6. Their density-of-states mass, with all bands and valleys, is 9.19 mₑ. At the edge's own wavevector, the next band lies 0.23 eV lower. Among the states within 0.1 eV of the edge, that vertical distance falls to about 0.17 eV.", "The remaining notes are on the crystal's structure and ground state.", "Its volume ends 6% smaller than in the measured structure from which it began."], "on_the_method": {"known_error": "We have no test on bands as narrow as its electrons' and holes', whose masses depend strongly on the functional, and whose real carriers often hop as small polarons."}}, "run_times": {"this_property": ["r²SCAN+rVV10 single point with band energies, 5 runs (75 atoms, 3×3×3 k-mesh): from 32 s (bands at 42 k-points) to 2.5 min (bands at 320 k-points) on 16 vCPUs (AMD EPYC), summing to 7.8 min.", "BoltzTraP2, band interpolation and Boltzmann transport (75 atoms, 6 bands, 312 irreducible k-points): 3 s on 4 vCPUs (AMD EPYC).", "Together these used 2.1 vCPU-hours."]}}